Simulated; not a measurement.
{"formula": "NaSm3SiS7", "space_group": "P6_3", "property": "electronic permittivity and Born charges", "method": {"name": "HSE06 perturbation theory, with the ions held, on the structure from r²SCAN", "program": "our DFT code", "known_error": "In our tests of HSE06 on 19 crystals without moments, the electronic permittivity was typically 2% from the measured one, and at worst 35% too low, but no tested crystal had 4f in the core."}, "notes": ["The indices and the reflectance, at normal incidence, hold well below the gap and above the vibrations, and the polarisability is by Clausius and Mossotti's relation. A single permittivity is a mean over directions, and the single index and the reflectance follow from the mean electronic permittivity. The principal indices are listed lowest first, and the birefringence is their spread.", "Tensors have x along a and y in the plane of a and b, and a Born tensor is that of the atom at its site's listed position, with a row for each direction of the field. An element's sites are numbered in the structure's order.", "The structure's stability wasn't tested in HSE06.", "The remaining notes are on the crystal's structure and ground state.", "Sm is calculated as trivalent, with its 4f electrons held in the core, so their moment and levels are left out. Its PAW file is pslibrary's, regenerated with an added f projector that was set by agreement with VASP.", "Sm's empty 4f level may really lie below the conduction band, and narrow the gap.", "The gap in r²SCAN is usually too narrow, unless a real 4f level lies inside it."], "caution": "Some of these results are doubtful; see the notes after them.", "structure": {"cell": {"a": 10.153, "c": 5.735}, "sites": [["Na", "2a", 0, 0, 0], ["Sm", "6c", 0.1255, 0.3609, 0.2697], ["Si", "2b", "1/3", "2/3", 0.8582], ["S", "2b", "1/3", "2/3", 0.4918], ["S", "6c", 0.0898, 0.2585, 0.7488], ["S", "6c", 0.1129, 0.5901, 0.0045]], "relaxed_in": "r²SCAN", "starting_structure": "a calculated one from the Materials Project"}, "values": {"electronic_permittivity": 6.04, "refractive_index": 2.46, "principal_refractive_indices": [2.45, 2.45, 2.473], "birefringence": 0.023, "reflectance_below_the_gap": 0.178, "electronic_polarisability_Å3_per_formula_unit": 38.3, "electronic_permittivity_tensor": [[6.0, 0, 0], [0, 6.0, 0], [0, 0, 6.12]], "born_charges_e": [{"site": "Na", "mean": 0.93, "tensor": [[0.95, -0.01, 0], [0.01, 0.95, 0], [0, 0, 0.9]]}, {"site": "Sm", "mean": 4.01, "tensor": [[3.72, -0.01, -0.3], [0.08, 4.34, -0.5], [-0.21, -0.14, 3.97]]}, {"site": "Si", "mean": 2.9, "tensor": [[2.66, 0.2, 0], [-0.2, 2.66, 0], [0, 0, 3.37]]}, {"site": "S1", "mean": -2.04, "tensor": [[-1.75, -0.09, 0], [0.09, -1.75, 0], [0, 0, -2.63]]}, {"site": "S2", "mean": -2.56, "tensor": [[-3.07, -0.22, -0.06], [-0.33, -1.75, 0.1], [0, 0.12, -2.85]]}, {"site": "S3", "mean": -2.05, "tensor": [[-2.47, 0.05, -0.03], [0.14, -2.02, 0.22], [-0.15, 0.18, -1.66]]}]}, "ground_state": {"method": "r²SCAN", "program": "our DFT code", "energy_above_hull_meV_per_atom": 24, "magnetic_order_without_4f_moments": "none"}, "notes_on_the_results": {"notes": ["The field's k-mesh was a little too coarse. So HSE06's response is corrected by two thirds of the change that r²SCAN shows from that mesh to a converged one, since HSE06's electronic permittivity changed by about that share in our tests. Uncorrected, the mean electronic permittivity is 5.96."]}, "run_times": {"this_property": ["Our DFT code, HSE06 single point (24 atoms, 12 k-points): 75 s on 16 vCPUs (AMD EPYC).", "Our DFT code, HSE06 DFPT permittivity and Born charges with their ground state (24 atoms, 12 k-points): 11 min on 32 vCPUs (AMD EPYC).", "Our DFT code, r²SCAN DFPT permittivity and Born charges with their ground state, 2 runs (24 atoms): 82 s (12 k-points) and 4.1 min (45 k-points, 96-point k-mesh for the field's response in a reduced basis) on 16 vCPUs (AMD EPYC).", "Together these used 7.8 vCPU-hours."]}}